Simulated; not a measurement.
{"formula": "CaLa2SnO6", "space_group": "R-3", "property": "effective masses", "method": {"name": "r²SCAN without spin–orbit coupling or phonons, as the bare bands' conductivity masses, averaged over each edge's carriers at 300 K", "program": "Our DFT code and BoltzTraP2 26.3.1", "known_error": "In our tests against HSE06 with spin–orbit coupling, r²SCAN's mean masses were 8% off for the electrons of 12 semiconductors and 13% off for the holes of nine, which were mostly too light."}, "notes": ["A carrier's mass is the harmonic mean over directions.", "The distance to the next band is the least at one k-point, among the states within 0.1 eV of the edge.", "Coordinates of k are in the reciprocal axes of the conventional cell.", "The remaining notes are on the crystal's structure and ground state.", "The gap in r²SCAN is typically 20 to 30% too narrow, by our tests."], "values": {"electron_mass_mₑ": 0.89, "electron_masses_by_direction_mₑ": {"in the ab plane": 1.1, "along c": 0.67}, "electron_density_of_states_mass_mₑ": 0.82, "effective_density_of_conduction_states_at_300_K_per_cm3": 1.9e+19, "conduction_bottom_at": "Γ", "distance_to_the_next_conduction_band_eV": 0.04, "hole_mass_mₑ": 1.5, "hole_masses_by_direction_mₑ": {"in the ab plane": 1.3, "along c": 2.1}, "hole_density_of_states_mass_mₑ": 3.1, "effective_density_of_valence_states_at_300_K_per_cm3": 1.4e+20, "valence_top_at": "zone-boundary point k = (0.5, 0, 0.5)", "distance_to_the_next_valence_band_eV": 0.29}, "structure": {"cell": {"a": 5.954, "c": 14.149}, "sites": [["Ca", "3a", 0, 0, 0], ["La", "6c", 0, 0, 0.2634], ["Sn", "3b", 0, 0, 0.5], ["O", "18f", 0.0324, 0.4108, 0.2522]], "relaxed_in": "r²SCAN", "starting_structure": "a calculated one from the Materials Project"}, "ground_state": {"method": "r²SCAN", "program": "our DFT code", "energy_above_hull_meV_per_atom": 32, "magnetic_order": "none"}, "repeats": [{"of": "a calculation of effective masses", "report": ["Carrier masses, on the structure that our DFT code relaxed, by BoltzTraP2 on VASP's bands in r²SCAN without spin–orbit coupling, whose gap is 4.80 eV. They are averaged over the carriers in all of a band edge's valleys at 300 K, with one relaxation time. Below, k is in the reciprocal axes of the conventional cell. The figures below are only a guide, and don't count as a repeat, whether they agree or not.", "Electrons, whose edge lies at Γ: 0.45 mₑ in the ab plane and 0.37 along c, with a harmonic mean of 0.42. Their density-of-states mass, with all bands and valleys, is 0.60 mₑ. At the edge's own wavevector, the next band lies 0.11 eV higher. Among the states within 0.1 eV of the edge, that vertical distance falls to about 0.04 eV.", "Holes, whose edge lies at the zone-boundary point k = (0.5, 0, 0.5): 1.30 mₑ in the ab plane and 2.10 along c, with a harmonic mean of 1.49. Their density-of-states mass, with all bands and valleys, is 3.19 mₑ. At the edge's own wavevector, the next band lies 0.43 eV lower. Among the states within 0.1 eV of the edge, that vertical distance falls to about 0.29 eV.", "The interpolation failed this tool's checks on a uniform k-mesh of 343 points, so these masses are from one of 1,000, with any finer points near the band edges.", "Each run chooses its own uniform k-mesh, which here has 1,000 points, so part of any difference from another run may be the mesh's.", "VASP's mean masses are 0.42 mₑ for electrons and 1.49 for holes. These masses aren't settled, since they fail this tool's usual checks: the electrons' interpolated slopes are too far from the calculated ones."], "run_times": {"this_calculation": ["BoltzTraP2, band interpolation and Boltzmann transport (10 atoms, 9 bands, 648 irreducible k-points): 40 s on 4 vCPUs (Intel Xeon).", "BoltzTraP2, band interpolation and Boltzmann transport (10 atoms, 9 bands, 1,789 irreducible k-points): 5.2 min on 32 vCPUs (AMD EPYC)."]}}], "notes_on_the_results": {"notes": ["The remaining notes are on the crystal's structure and ground state.", "The crystal lies 32 meV per atom above another structure of this formula, one from our own calculations in space group P2_1/c."]}, "run_times": {"this_property": ["Our DFT code, r²SCAN single point with band energies (10 atoms, 4×4×4 k-mesh, bands at 60 k-points): 16 s on 4 vCPUs (AMD EPYC).", "Our DFT code, r²SCAN single point with band energies, 4 runs (10 atoms, 4×4×4 k-mesh): from 9 s (bands at 320 k-points) to 14 s (bands at 293 k-points) on 16 vCPUs (AMD EPYC), summing to 48 s.", "BoltzTraP2, band interpolation and Boltzmann transport (10 atoms, 8 bands, 577 irreducible k-points): 10 s on 4 vCPUs (AMD EPYC).", "Together these used 15 vCPU-minutes."]}}